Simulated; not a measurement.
{"formula": "Rb4U3O10", "space_group": "Cmmm", "property": "band gap", "method": {"name": "HSE06, without phonons or spin–orbit coupling", "program": "dft", "known_error": "We have no test on such magnets, and in our tests on four magnetic dioxides of actinides HSE06 missed the measured gap by 0.3 eV on average."}, "notes": ["The least direct gap is taken within one spin.", "Spin–orbit coupling, which is left out, splits a partly filled f shell, and may change this gap markedly.", "Coordinates of k are in the reciprocal axes of the conventional cell.", "The remaining notes are on the crystal's structure and ground state.", "The ground state's moments on uranium are the spins alone, without the orbital moments that spin–orbit coupling brings. The real moments on uranium, and their order, may be quite different, or they may vanish.", "r²SCAN+U can choose the wrong magnetic order, or give one to a crystal that really has none.", "With a U, an order of the f orbitals can distort a crystal far more than it really does."], "caution": "The crystal's structure or ground state is in some doubt; see the notes after the results.", "values": {"band_gap_eV": 2.82, "gap_type": "between opposite spins", "valence_top_at": "zone-boundary point k = (0.5, 0.5, 0.5)", "conduction_bottom_at": "zone-boundary point k = (0, 1, 0)", "least_direct_gap_eV": 2.84, "least_direct_gap_at": "zone-boundary point k = (0, 0, 0.5)", "band_gap_with_spin_orbit_eV": null, "sizes_of_the_largest_moments_within_atomic_spheres_μB": {"U": 0.9}}, "structure": {"cell": {"a": 6.141, "b": 31.388, "c": 6.142}, "sites": [["Rb", "4i", 0, 0.2922, 0], ["Rb", "4i", 0, 0.4307, 0], ["Rb", "4j", 0, 0.0693, 0.5], ["Rb", "4j", 0, 0.2076, 0.5], ["U", "2a", 0, 0, 0], ["U", "2c", 0.5, 0, 0.5], ["U", "4i", 0, 0.1381, 0], ["U", "4j", 0, 0.3623, 0.5], ["O", "4i", 0, 0.0679, 0], ["O", "4i", 0, 0.2007, 0], ["O", "4j", 0, 0.3002, 0.5], ["O", "4j", 0, 0.4296, 0.5], ["O", "8o", 0.2524, 0, 0.2524], ["O", "16r", 0.245, 0.363, 0.2552]], "relaxed_in": "r²SCAN+U (U = 1 eV on uranium)", "starting_structure": "a calculated one from the Alexandria database"}, "ground_state": {"method": "r²SCAN+U", "program": "dft", "energy_above_hull_meV_per_atom": 20, "band_gap_eV": 1.39, "band_gap_with_spin_orbit_eV": 1.13, "magnetic_order": "ferrimagnetic"}, "notes_on_the_results": {"notes": ["The valence top is in the majority spin, and the conduction bottom in the other.", "HSE06 with spin–orbit coupling isn't set up here for magnets. The change that the coupling makes in r²SCAN+U would leave a gap of 2.55 eV, but what it does to this partly filled shell there needn't hold in HSE06.", "The remaining notes are on the crystal's structure and ground state.", "The crystal's structure is within 0.1 Å of space group I4/mmm.", "The crystal's relaxation began in space group I4/mmm with 17 atoms in the primitive cell, and didn't keep that symmetry.", "Against the structure on which the magnetic orders were first compared, the lowest one's relaxation shifts atoms by up to 0.04 Å.", "The ground state's band edges weren't searched for again with spin–orbit coupling, so its gap with that may be too wide."]}, "run_times": {"this_property": ["HSE06 single point with band energies, 2 runs (34 atoms, 20 k-points, bands at 5 k-points, spin-polarised): 8.4 to 13 min each on 32 vCPUs (Intel Xeon).", "PBEsol+U single point, 2 runs (34 atoms, 9 k-points, spin-polarised): 36 to 97 s each on 4 vCPUs.", "PBEsol+U search for the lowest filling of the orbitals (34 atoms, 9 k-points, spin-polarised, light settings): 3.1 min on 4 vCPUs (AMD EPYC).", "Together these used 12 vCPU-hours."]}}